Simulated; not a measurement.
{"formula": "Ba2HfMoO6", "space_group": "I4/mmm", "property": "dielectric response", "method": {"name": "r²SCAN+U (U = 2.7 eV on Mo) finite displacements for the vibrations and the Born charges, by forces and Berry phases, and HSE06 perturbation theory for the electronic permittivity, at 0 K, in its magnetic order", "program": "dft", "known_error": "In our tests of this method on magnetic insulators in which HSE06 gave a value, most of them with a U, the electronic permittivity was typically 5% from the measured one (12 crystals, whose mean errors reached 10%), and the static one typically 7% (15, many measured at room temperature, whose mean errors reached 21%), but no tested crystal had a moment on a 4d or 5d metal."}, "notes": ["Perturbation theory here doesn't take r²SCAN with spin, so the electronic permittivity is HSE06's, on the same structure.", "The indices and the reflectance, at normal incidence, hold well below the gap and above the vibrations, and the polarisability is by Clausius and Mossotti's relation. A single permittivity is a mean over directions, and the single index and the reflectance follow from the mean electronic permittivity. The principal indices are listed lowest first, and the birefringence is their spread.", "Tensors have x along a and y in the plane of a and b, and a Born tensor is that of the atom at its site's listed position, with a row for each direction of the field. An element's sites are numbered in the structure's order.", "The listed frequencies are harmonic, at Γ and transverse, with each degenerate set given once. Stability away from Γ wasn't calculated.", "The values leave out spin–orbit coupling.", "The remaining notes are on the crystal's structure and ground state.", "The gap in r²SCAN+U may be too narrow, but a U on Mo or W can also open a gap in a crystal that is really a metal.", "r²SCAN+U can choose the wrong magnetic order, or give one to a crystal that really has none."], "caution": "Some of these results are doubtful; see the notes after them.", "values": {"static_permittivity": 29.4, "electronic_permittivity": 4.93, "ionic_permittivity": 24.5, "refractive_index": 2.22, "principal_refractive_indices": [2.213, 2.223, 2.223], "birefringence": 0.01, "reflectance_below_the_gap": 0.143, "electronic_polarisability_Å3_per_formula_unit": 19.1, "static_permittivity_tensor": [[34.3, 0, 0], [0, 34.3, 0], [0, 0, 19.6]], "electronic_permittivity_tensor": [[4.94, 0, 0], [0, 4.94, 0], [0, 0, 4.9]], "born_charges_e": [{"site": "Ba", "mean": 2.78, "tensor": [[2.8, 0, 0], [0, 2.8, 0], [0, 0, 2.73]]}, {"site": "Hf", "mean": 6.36, "tensor": [[6.44, 0, 0], [0, 6.44, 0], [0, 0, 6.2]]}, {"site": "Mo", "mean": 5.33, "tensor": [[5.9, 0, 0], [0, 5.9, 0], [0, 0, 4.2]]}, {"site": "O1", "mean": -2.76, "tensor": [[-1.91, 0, 0], [0, -1.91, 0], [0, 0, -4.48]]}, {"site": "O2", "mean": -2.93, "tensor": [[-3.53, -1.52, 0], [-1.52, -3.53, 0], [0, 0, -1.73]]}], "infrared_active_frequencies_cm-1": [120, 129, 194, 233, 252, 304, 334, 497, 517], "permittivity_that_each_adds": [3.91, 1.34, 11.8, 1.5, 0.32, 1.98, 1.32, 0.75, 1.58], "other_optical_frequencies_cm-1": [99, 110, 114, 115, 284, 348, 398, 561, 601, 805], "highest_polar_longitudinal_frequency_cm-1": 714}, "structure": {"cell": {"a": 5.805, "c": 8.376}, "sites": [["Ba", "4d", 0, 0.5, 0.25], ["Hf", "2a", 0, 0, 0], ["Mo", "2b", 0, 0, 0.5], ["O", "4e", 0, 0, 0.2477], ["O", "8h", 0.2542, 0.2542, 0]], "relaxed_in": "r²SCAN+U (U = 2.7 eV on Mo)", "starting_structure": "a calculated one from the Alexandria database"}, "ground_state": {"method": "r²SCAN+U", "program": "dft", "energy_above_hull_meV_per_atom": 7, "magnetic_order": "antiferromagnetic"}, "notes_on_the_results": {"notes": ["Of the 24.5 that the ions add to the mean permittivity, 11.8 comes from the vibration at 194 cm⁻¹ (kinetic energy 73% O and 27% Hf), 3.91 from that at 120 cm⁻¹ (57% Ba, 20% Hf and 14% O) and 1.98 from that at 304 cm⁻¹ (54% Mo and 41% O). The polar vibrations' mean frequency, weighted by what each adds and taken over inverse squares, is 182 cm⁻¹.", "The lowest optical vibration's kinetic energy is 100% O, and the highest one's 100% O.", "Where the gap without exact exchange is narrow or closed, as it is here, HSE06's electronic permittivity can be far off.", "The structure's symmetry forbids piezoelectricity.", "For comparison, the crystal was relaxed again and calculated wholly in PBEsol, with a U of 4.38 eV on Mo. Its volume there is 1.7% smaller. Its gap on the k-mesh is then 0.74 eV. That gives a mean electronic permittivity of 5.52 and a static one of 31.4, with the lowest vibration at 70 cm⁻¹. That relaxation, and any run in PBEsol with phonons or Berry phases, count in this record's times, but not in its values."]}, "run_times": {"this_property": ["r²SCAN+U finite-difference Γ-point phonons with their ground state (20 atoms, 96 k-points, spin-polarised): 3.4 min on 16 vCPUs (AMD EPYC).", "r²SCAN+U single point with Berry-phase polarisation, 13 runs (20 atoms, 245 k-points, spin-polarised): 9 s to 1.7 min each on 16 vCPUs (AMD EPYC), summing to 8.0 min.", "HSE06 single point (20 atoms, 36 k-points, spin-polarised): 3.8 min on 16 vCPUs (AMD EPYC).", "HSE06 DFPT permittivity and Born charges with their ground state (20 atoms, 36 k-points, further k-points of its own for the field's response, spin-polarised): 3.5 min on 32 vCPUs (AMD EPYC).", "PBEsol+U single point, 5 runs (20 atoms, spin-polarised): from 7 s (36 k-points, light settings) to 17 s (150 k-points) on 4 vCPUs (AMD EPYC), summing to 53 s.", "PBEsol+U single point (20 atoms, 256 k-points, spin-polarised): 13 s on 16 vCPUs (AMD EPYC).", "PBEsol+U search for the lowest filling of the orbitals, 2 runs (20 atoms, 8 k-points, spin-polarised, light settings): 5 to 32 s each on 4 vCPUs (AMD EPYC).", "PBEsol+U relaxation (20 atoms, 64 k-points, spin-polarised, 7 steps): 15 s on 16 vCPUs (AMD EPYC).", "PBEsol+U single point with band energies, 2 runs (20 atoms, 150 k-points, spin-polarised): 8 s (bands at 14 k-points) and 22 s (bands at 68 k-points) on 16 vCPUs.", "PBEsol+U DFPT Γ-point phonons, permittivity and Born charges with their ground state (20 atoms, 150 k-points, 600-point k-mesh for the field's response in a reduced basis, spin-polarised): 14 min on 32 vCPUs (AMD EPYC).", "Together these used 14 vCPU-hours."]}}